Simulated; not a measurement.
{"material": "amorphous SiO₂/largely crystalline HfO₂ with an oxide layer of 50% V and 50% Y", "family": "dipole layers between amorphous silica and largely crystalline hafnia", "design": {"dopant": "V", "codopant": "Y", "share": 50}, "added_cations_1e14_per_cm2": {"V": 3.63, "Y": 3.63}, "method": "Learned potentials made this structure. NEP89 quenched the two films, and PET-MAD relaxed them, and then, with every mass set to 25 u, melted the middle of the stack at 5000 K, held it at 3200 K for 4.5 ps, cooled it to 1400 K in 9 ps and then to 100 K, and relaxed it. r²SCAN at 500 eV (PAW, Γ point, dipole correction) then relaxed it for up to 12 steps, towards 0.12 eV/Å. Atoms tagged 0 stayed where the potentials put them, and those tagged 2 moved as one body. The undoped stacks' and crystalline oxides' values were calculated beforehand in the DFT code, with the same PAW files. A threshold shift is the vacuum step of a blank, which is the same stack with a layer of HfO₂, less this stack's.", "check_against_measurements": "This method missed its check: for six elements, differences between mean shifts were 0.32 V off, where 0.25 was allowed and predicting no change gives 0.44. That supports a large change's direction, and not its size. The other quantities are unchecked. No measured shift was compared for V. Measured with Y alone, in other stacks: −0.14 V for 0.1 nm of its oxide, and −0.22 V for 0.7 nm (Zheng et al., IEEE Transactions on Electron Devices, 2022).", "limits": "There is no silicon channel, gate metal or fixed charge, and the layer was put at the interface by hand. The potentials have no explicit long-range electrostatics. PET-MAD's energies favour large dipoles more than r²SCAN's do, so it probably exaggerates differences between layers. The slab's free faces can set its gap. The melt's height is fixed by an assumed volume for each oxide, which the added thickness mostly repeats.", "note": "This is one small glass. Its step scatters from glass to glass by 0.6 to 1.2 V, depending on the layer, so only the mean of many is a prediction. A state's shares are as the DFT code divides it among the atoms, and another division would give other shares.", "zero_of_the_shifts": "The blank only adds HfO₂ to HfO₂, which should shift nothing, yet its vacuum step lies 0.26 ± 0.05 V from that of the stack with no layer, for an unknown cause. So the zero of these shifts is unsure by about that much, and those from the blank were mostly more negative than the measured ones. This layer's mean shift is negative from the blank and positive from the stack with no layer, so the calculation doesn't show which way it moves a threshold.", "threshold_shift_of_all_cells_V": {"mean": -0.261, "standard_error": 0.068, "cells": 127, "mean_from_the_stack_with_no_layer": 0.007}, "r2SCAN": {"vacuum_step_hafnia_less_silica_eV": -0.54, "slab_gap_eV": 1.944, "highest_filled_state_shares": {"Si": 0.0, "O": 0.94, "Hf": 0.05, "Y": 0.01, "V": 0.0}, "lowest_empty_state_shares": {"Si": 0.01, "O": 0.21, "Hf": 0.01, "Y": 0.01, "V": 0.76}, "threshold_shift_V": -1.0, "largest_force_left_eV_per_angstrom": 0.089, "dopants": {"V": {"effective_coordination_number": 3.86, "oxygen_bond_angstrom": 1.727, "share_of_its_oxygens_on_Si": 0.41, "share_of_its_oxygens_on_Hf": 0.41}, "Y": {"effective_coordination_number": 5.33, "oxygen_bond_angstrom": 2.266, "share_of_its_oxygens_on_Si": 0.27, "share_of_its_oxygens_on_Hf": 0.68}}, "Si_O_Si_bridges": 37, "oxygens_on_one_Si": 22, "O_O_bonds": 0}, "structure_from_the_learned_potentials": {"cell_angstrom": [10.5, 10.5, 30.0], "elements": "Si O Si O O O O Si Si Si O Si Si O O O O O Si O O O Si Si O O Si O O Si Si O Si O O O O O Si O O Si O O O O O Si Si O O O O Si Si O O O O O O Si Si O O O O Si O Si O O O Hf Hf O Hf Hf O Hf Hf O O O O O O O O O Hf Hf Hf O O O O O O O Hf Hf Hf Hf O O O O Hf O O O Hf O O Hf O O O O O Hf O O O O O Hf O O O O Hf O Hf Hf Hf Hf O O O O O Hf O O Y Y O O O V O V O O V O Y Y O O O O O V O O", "tags": "111110010000110110011101010101100001001110000101001011000001110010111011222111211211211111222111121211121212111112122212112122121112111112111221111111111111111111111111", "positions_angstrom": [[6.415, 6.043, 9.86], [8.172, 6.214, 13.797], [1.831, 4.535, 12.08], [7.616, 1.138, 12.348], [7.515, 10.103, 10.182], [4.228, 0.771, 6.113], [3.615, 0.023, 8.467], [1.255, 6.758, 14.433], [8.544, 1.323, 6.228], [1.654, 8.799, 6.733], [7.317, 7.693, 6.21], [6.32, 3.353, 6.265], [5.34, 3.655, 14.316], [6.644, 4.444, 9.805], [10.498, 6.438, 8.654], [7.152, 6.937, 10.921], [9.199, 3.942, 9.205], [3.289, 8.769, 6.564], [4.272, 9.977, 7.082], [8.639, 9.15, 12.454], [0.24, 8.622, 10.581], [6.638, 6.278, 16.102], [1.027, 1.058, 5.944], [5.776, 3.19, 9.3], [3.034, 5.487, 8.13], [6.155, 2.09, 10.443], [7.544, 6.204, 6.852], [9.736, 9.966, 14.78], [8.376, 9.32, 8.093], [6.701, 2.426, 11.958], [10.467, 2.515, 14.885], [3.107, 3.1, 7.239], [0.102, 6.146, 7.074], [7.594, 2.522, 5.68], [7.888, 10.376, 5.813], [0.411, 10.34, 12.436], [9.104, 5.886, 6.545], [1.35, 9.315, 8.274], [4.168, 0.215, 16.658], [9.817, 0.46, 9.934], [0.486, 6.182, 15.763], [2.081, 4.222, 7.774], [1.308, 1.248, 7.549], [0.946, 4.78, 6.767], [2.177, 1.953, 5.166], [6.372, 0.24, 14.587], [8.712, 1.345, 7.873], [7.451, 10.107, 11.837], [7.343, 9.203, 6.813], [6.665, 4.953, 6.272], [5.421, 2.642, 12.995], [1.139, 9.95, 5.686], [2.678, 7.259, 14.941], [3.647, 5.238, 9.645], [8.544, 0.18, 8.997], [5.803, 9.532, 7.205], [6.145, 2.661, 7.743], [0.892, 7.412, 6.424], [7.179, 6.339, 8.431], [7.649, 3.709, 12.129], [1.31, 3.816, 9.121], [0.463, 10.168, 10.825], [2.012, 0.276, 8.661], [4.918, 3.121, 5.428], [2.623, 5.372, 10.906], [10.025, 1.533, 5.584], [1.778, 0.463, 10.243], [10.062, 9.282, 13.353], [4.256, 3.708, 9.563], [3.613, 2.255, 5.939], [4.823, 6.327, 9.81], [9.255, 1.848, 15.76], [2.115, 9.726, 22.985], [9.121, 8.055, 24.116], [0.382, 5.618, 22.507], [0.366, 6.761, 20.53], [9.15, 2.747, 21.908], [9.124, 4.847, 12.647], [9.131, 4.629, 23.013], [4.189, 4.652, 19.149], [5.575, 7.732, 20.288], [7.372, 6.81, 24.243], [4.435, 9.395, 15.717], [7.498, 1.201, 21.681], [5.62, 1.663, 23.69], [0.152, 0.825, 17.729], [5.3, 6.897, 18.495], [7.396, 3.691, 21.487], [4.077, 9.026, 20.404], [8.187, 10.198, 17.106], [3.862, 0.327, 23.523], [7.364, 0.327, 23.534], [5.619, 8.063, 24.109], [6.001, 4.268, 19.192], [3.889, 3.739, 21.212], [1.053, 1.609, 14.135], [7.845, 2.274, 17.866], [3.874, 9.249, 24.826], [9.417, 9.781, 20.004], [9.122, 1.659, 23.706], [2.723, 3.433, 16.823], [2.958, 1.814, 13.842], [3.686, 0.522, 19.774], [3.882, 5.622, 22.506], [1.147, 4.306, 18.205], [2.121, 1.663, 23.688], [9.484, 2.195, 19.774], [2.11, 7.156, 22.309], [9.839, 2.898, 17.793], [3.773, 1.228, 21.771], [3.766, 6.258, 20.535], [7.07, 8.948, 19.957], [2.108, 2.712, 21.892], [5.632, 4.635, 23.003], [9.829, 3.659, 14.001], [0.361, 0.325, 23.533], [5.612, 7.155, 22.303], [3.872, 6.808, 24.246], [2.038, 7.162, 18.32], [0.367, 9.245, 24.834], [7.366, 6.39, 20.543], [0.405, 0.578, 19.774], [7.361, 9.248, 24.834], [5.509, 1.386, 20.033], [2.131, 4.633, 23.004], [0.372, 6.804, 24.252], [9.15, 4.708, 17.5], [7.387, 5.619, 22.505], [0.399, 3.788, 21.465], [2.068, 1.778, 20.006], [0.8, 3.094, 16.157], [5.621, 9.728, 22.974], [7.203, 1.522, 16.172], [1.717, 9.637, 20.059], [0.273, 6.096, 17.715], [8.927, 7.856, 20.301], [5.695, 2.596, 21.769], [2.118, 8.058, 24.114], [1.366, 5.549, 13.284], [3.451, 10.114, 17.966], [0.322, 1.232, 21.761], [9.125, 7.152, 22.308], [9.115, 9.722, 22.988], [2.178, 7.744, 20.254], [5.995, 9.584, 12.276], [2.664, 3.24, 12.494], [7.289, 5.66, 18.198], [8.983, 7.686, 9.962], [3.209, 1.335, 15.934], [9.602, 5.919, 10.981], [9.084, 7.03, 18.526], [10.405, 4.755, 9.782], [5.806, 7.911, 14.147], [9.811, 10.108, 16.579], [5.593, 0.834, 17.126], [10.466, 8.722, 17.041], [6.601, 6.444, 14.457], [3.656, 5.152, 17.187], [7.514, 0.618, 19.434], [3.718, 7.417, 16.812], [0.304, 7.873, 13.645], [3.652, 2.807, 18.383], [0.366, 4.009, 11.492], [6.454, 3.18, 15.362], [5.55, 5.181, 13.822], [5.278, 9.698, 13.938], [3.874, 0.072, 13.423], [3.817, 3.464, 14.885]]}, "structure_after_r2SCAN": {"cell_angstrom": [10.5, 10.5, 30.0], "elements": "Si O Si O O O O Si Si Si O Si Si O O O O O Si O O O Si Si O O Si O O Si Si O Si O O O O O Si O O Si O O O O O Si Si O O O O Si Si O O O O O O Si Si O O O O Si O Si O O O Hf Hf O Hf Hf O Hf Hf O O O O O O O O O Hf Hf Hf O O O O O O O Hf Hf Hf Hf O O O O Hf O O O Hf O O Hf O O O O O Hf O O O O O Hf O O O O Hf O Hf Hf Hf Hf O O O O O Hf O O Y Y O O O V O V O O V O Y Y O O O O O V O O", "tags": "111110010000110110011101010101100001001110000101001011000001110010111011222111211211211111222111121211121212111112122212112122121112111112111221111111111111111111111111", "positions_angstrom": [[6.418, 6.045, 9.859], [8.167, 6.267, 13.759], [1.832, 4.576, 12.081], [7.634, 1.166, 12.33], [7.497, 10.143, 10.166], [4.228, 0.771, 6.113], [3.615, 0.023, 8.467], [1.251, 6.808, 14.413], [8.544, 1.323, 6.228], [1.654, 8.799, 6.733], [7.317, 7.693, 6.21], [6.32, 3.353, 6.265], [5.343, 3.691, 14.276], [6.64, 4.45, 9.789], [10.498, 6.438, 8.654], [7.177, 6.924, 10.918], [9.189, 3.973, 9.236], [3.289, 8.769, 6.564], [4.272, 9.977, 7.082], [8.632, 9.172, 12.422], [0.283, 8.605, 10.602], [6.633, 6.3, 16.05], [1.027, 1.058, 5.944], [5.77, 3.196, 9.298], [3.034, 5.487, 8.13], [6.161, 2.101, 10.435], [7.544, 6.204, 6.852], [9.698, 10.0, 14.755], [8.376, 9.32, 8.093], [6.718, 2.451, 11.943], [10.47, 2.556, 14.857], [3.107, 3.1, 7.239], [0.102, 6.146, 7.074], [7.594, 2.522, 5.68], [7.888, 10.376, 5.813], [0.407, 10.359, 12.431], [9.104, 5.886, 6.545], [1.35, 9.315, 8.274], [4.158, 0.27, 16.62], [9.829, 0.419, 9.918], [0.494, 6.232, 15.744], [2.081, 4.222, 7.774], [1.308, 1.248, 7.549], [0.946, 4.78, 6.767], [2.177, 1.953, 5.166], [6.384, 0.277, 14.561], [8.712, 1.345, 7.873], [7.442, 10.136, 11.822], [7.343, 9.203, 6.813], [6.665, 4.953, 6.272], [5.431, 2.675, 12.962], [1.139, 9.95, 5.686], [2.676, 7.325, 14.891], [3.645, 5.251, 9.644], [8.544, 0.18, 8.997], [5.803, 9.532, 7.205], [6.145, 2.661, 7.743], [0.892, 7.412, 6.424], [7.179, 6.339, 8.431], [7.663, 3.738, 12.104], [1.308, 3.823, 9.116], [0.481, 10.156, 10.826], [2.012, 0.276, 8.661], [4.918, 3.121, 5.428], [2.6, 5.404, 10.885], [10.025, 1.533, 5.584], [1.782, 0.466, 10.24], [10.042, 9.309, 13.337], [4.251, 3.719, 9.566], [3.613, 2.255, 5.939], [4.828, 6.33, 9.818], [9.25, 1.873, 15.704], [2.124, 9.802, 22.939], [9.13, 8.13, 24.069], [0.39, 5.694, 22.461], [0.371, 6.817, 20.478], [9.157, 2.824, 21.869], [9.123, 4.885, 12.64], [9.139, 4.704, 22.966], [4.209, 4.726, 19.104], [5.581, 7.807, 20.243], [7.38, 6.885, 24.197], [4.428, 9.453, 15.675], [7.5, 1.284, 21.64], [5.628, 1.738, 23.643], [0.146, 0.897, 17.69], [5.301, 6.98, 18.442], [7.404, 3.772, 21.45], [4.089, 9.104, 20.369], [8.185, 10.257, 17.092], [3.871, 0.402, 23.476], [7.372, 0.402, 23.488], [5.627, 8.139, 24.062], [6.016, 4.354, 19.14], [3.901, 3.822, 21.162], [1.05, 1.652, 14.1], [7.838, 2.343, 17.822], [3.882, 9.324, 24.779], [9.423, 9.852, 19.99], [9.13, 1.734, 23.659], [2.715, 3.508, 16.802], [2.957, 1.844, 13.83], [3.7, 0.6, 19.742], [3.89, 5.697, 22.459], [1.147, 4.373, 18.169], [2.129, 1.738, 23.641], [9.488, 2.266, 19.735], [2.119, 7.231, 22.262], [9.825, 2.969, 17.762], [3.788, 1.314, 21.732], [3.779, 6.338, 20.486], [7.073, 9.023, 19.914], [2.115, 2.786, 21.848], [5.64, 4.711, 22.956], [9.828, 3.711, 13.988], [0.369, 0.4, 23.486], [5.621, 7.23, 22.257], [3.88, 6.883, 24.2], [2.042, 7.227, 18.281], [0.376, 9.32, 24.788], [7.369, 6.471, 20.489], [0.408, 0.643, 19.741], [7.37, 9.323, 24.788], [5.518, 1.456, 19.989], [2.139, 4.708, 22.958], [0.38, 6.879, 24.206], [9.152, 4.78, 17.479], [7.395, 5.694, 22.459], [0.407, 3.863, 21.424], [2.076, 1.84, 19.966], [0.792, 3.147, 16.124], [5.629, 9.803, 22.927], [7.204, 1.576, 16.142], [1.717, 9.699, 20.014], [0.274, 6.166, 17.701], [8.927, 7.928, 20.264], [5.706, 2.669, 21.731], [2.126, 8.134, 24.068], [1.351, 5.593, 13.269], [3.456, 10.168, 17.934], [0.328, 1.308, 21.717], [9.133, 7.227, 22.261], [9.124, 9.798, 22.942], [2.188, 7.811, 20.21], [5.989, 9.612, 12.25], [2.683, 3.298, 12.495], [7.295, 5.759, 18.154], [9.005, 7.696, 9.981], [3.188, 1.378, 15.897], [9.66, 5.953, 10.995], [9.091, 7.12, 18.482], [10.418, 4.759, 9.809], [5.801, 7.958, 14.134], [9.805, 10.177, 16.552], [5.58, 0.9, 17.067], [10.478, 8.797, 17.01], [6.592, 6.484, 14.411], [3.655, 5.219, 17.143], [7.525, 0.686, 19.409], [3.709, 7.482, 16.774], [0.282, 7.902, 13.629], [3.661, 2.887, 18.343], [0.379, 4.008, 11.493], [6.475, 3.23, 15.307], [5.55, 5.219, 13.77], [5.278, 9.743, 13.915], [3.878, 0.122, 13.393], [3.831, 3.5, 14.86]]}, "run_times": ["melt and quench of 2 cells with the learned potential PET-MAD, 64 runs (168 atoms): 2,280 to 5,525 s each on 4 vCPUs (AMD EPYC, Intel Xeon).", "r²SCAN relaxation, 128 runs (168 atoms): 89 to 735 s each on 16 vCPUs (AMD EPYC, Intel Xeon).", "HSE06 single point, 4 runs (168 atoms): 454 to 712 s each on 16 vCPUs (AMD EPYC)."]}